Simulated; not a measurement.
{"formula": "Mg5InGa4", "space_group": "P4/mmm", "property": "electric field gradients and quadrupole couplings", "method": {"name": "r²SCAN", "program": "dft", "known_error": "In our tests on 74 crystals, 83 quadrupole couplings of various elements lay typically 10% from the measured ones, and within 25% four times in five, though small ones can be far off."}, "notes": ["Spin–orbit coupling is left out, which can move the gradients at and beside In. In our tests it moved some heavy elements' by next to nothing, and Bi's in Bi₂Se₃ by over half."], "caution": "Some of these results are doubtful; see the notes after them.", "values": {"sites": null}, "structure": {"cell": {"a": 3.329, "c": 17.6}, "sites": [["Mg", "1a", 0, 0, 0], ["Mg", "2g", 0, 0, 0.1898], ["Mg", "2g", 0, 0, 0.3815], ["In", "1d", 0.5, 0.5, 0.5], ["Ga", "2h", 0.5, 0.5, 0.0947], ["Ga", "2h", 0.5, 0.5, 0.2857]], "relaxed_in": "r²SCAN", "starting_structure": "a calculated one from the Alexandria database"}, "ground_state": {"method": "r²SCAN", "program": "dft", "energy_above_hull_meV_per_atom": 52, "magnetic_order": "none"}, "notes_on_the_results": {"notes": ["The gradients are for atoms at rest. Vzz is the tensor's principal value of largest size, in 10²¹ V/m², and η its asymmetry. C_Q is the size of eQVzz/h, for ⁶⁹Ga, which has spin 3/2 and Q = +171 mb (Stone, IAEA, INDC(NDS)-0833, 2021). A site's number counts its element's sites in the structure's order. None is given as a value, since a gradient at Ga didn't settle.", "The gradient at Ga1 didn't settle, since its Vzz of about −0.11 changes by 0.18 on a coarser mesh of k-points.", "At Ga2, Vzz = −0.47 along c and η = 0, so ⁶⁹Ga has C_Q = 1.93 MHz and its NQR line at 0.963 MHz. A coarser mesh of k-points changes it by 19%.", "By Löwdin's projections, Ga2's p orbital along the axis of Vzz holds 0.97 electrons, and the two across it 0.93 each on average. These counts move charge from anions to cations, so they compare only between sites with like neighbours, and to about 0.03 electron. In our tests an imbalance of under 0.2 electron followed the gradient poorly.", "Vzz at other sites: Mg1 under 0.005 in size, Mg2 +0.06, Mg3 +0.19, In −1.23.", "At another element's site that isn't called unsure, a coarser mesh of k-points may change the gradient by up to a quarter, or by 0.04 × 10²¹ V/m² where it is small.", "The remaining notes are on the crystal's structure and ground state.", "Started from a learned potential's guess instead, DFT relaxes the crystal into another form, with space group P4/mmm and 19.33 Å³ per atom, which is 10 meV per atom lower, and which the energy above the hull doesn't count."]}, "run_times": {"this_property": ["r²SCAN single point with electric field gradients (10 atoms, 2,028 k-points): 15 s on 16 vCPUs (AMD EPYC).", "r²SCAN single point with electric field gradients (10 atoms, 968 k-points): 35 s on 4 vCPUs (AMD EPYC).", "r²SCAN single point (10 atoms, 484 k-points): 25 s on 4 vCPUs (AMD EPYC).", "Together these used 8.0 vCPU-minutes."]}}